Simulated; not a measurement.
{"fragment": "CO2", "formula": "CO2", "covered_by": "O*, 12 in the cell, or 10.7 a nm²", "face": "Mo(110)", "about": "Part of a network of reactions for the thermal atomic layer deposition of Mo on itself. The slab was cut from the crystal at rev-vdW-DF2's lattice (a = 3.149 Å), and is 6.7 Å thick, with its lowest 50% of atoms held. In rev-vdW-DF2's tests of this slab with Cl, CO and an adatom, a finer k-mesh than the energies' moved an energy of adsorption by up to 0.03 eV (1.5%), a wider cell (where the site was the same) by 0.02 eV (0.8%), and more held layers by 0.02 eV (0.9%), where the percentages are of those energies' mean size. ", "method": "Plane-wave PAW DFT in our DFT code. rev-vdW-DF2 made the structures and vibrations, from starts that learned potentials proposed, and r²SCAN+rVV10, optB88-vdW and RPBE are single points on those structures. optB88-vdW is close kin to rev-vdW-DF2, so their agreement shows little. RPBE has no dispersion, so it binds large fragments too weakly, to the slab and to each other. A star marks what is adsorbed. Energies are electronic, with no zero-point energy unless they say so. PET-MAD ran with D3 dispersion. The slab is Mo64, with its lowest 32 atoms held, in a cell of 1.12 nm² by 25 Å, with a dipole correction. Its k-mesh is 2×2 shifted for structures and 3×3 for energies, which are extrapolated from a Gaussian smearing of 0.2 eV. Each energy had a search for lower electronic states. rev-vdW-DF2's also tested for a magnet, and the other methods have spin only where it found one. In a bond or a structure the slab's atoms are marked (s) and the layer's (l), and z is from the slab's highest atom under the layer alone. Atoms count as bonded within 1.22 times the sum of their covalent radii plus 0.1 Å, and hollows of different stacking aren't told apart. Wavenumbers are with the slab held still, so by the reduced mass the stretch of a bond to one of its atoms is too low, by up to about half where that atom is much the lighter. The layer is held still too, so the stretch of a heavy atom's bond to one of its light atoms can be several times too low. The layer's copies are spectators, and whatever the equation names is added to them. Every structure has that same count, which stay whole on the slab but are arranged anew, and its energy is taken against the layer alone, as its own search arranged it, which needn't be the lowest way. What is added can squeeze the spectators into the rest of a small cell, which can cost more than on a wide face at this coverage. Only a metal atom that is added, bare or in a complex, may bond to spectators, and not if one of its ligands is their like. Any other bond to one counts as another species, and so as another step. Whether such a layer would form, or last at a process's temperature, isn't tested here.", "the_layer_alone_in_rev-vdW-DF2": {"copies_by_their_bonds": {"O to 3 Mo": 11, "O to 4 Mo": 1}}, "known_errors": ["Against 9 binding energies of H, O and small molecules on Ru, Rh and Ir, derived from measurements, the mean absolute error was 0.33 eV (29% of the mean size) in rev-vdW-DF2, 0.49 (43%) in r²SCAN+rVV10, 0.33 (29%) in optB88-vdW and 0.29 (25%) in RPBE. In rev-vdW-DF2, all of them were too strong. RPBE's error is mostly that of NH₃ and two alkanes, which it binds too weakly or not at all. In rev-vdW-DF2, 7 differences between them of over 0.2 eV (0.61 on average) were 25% off, and 100% had the right sign. So rev-vdW-DF2 missed our pass mark (0.2 eV and 25%, with differences under 50% off and 85% right in sign). Trends between faces are barely tested. No measured case had a halogen, a precursor or a large ligand, or was on Mo or a compound.", "That check is of clean faces. Among spectators only two values were checked, water's binding among O on Ru and CO's barrier to burning among O on Rh (with 0.44 of a layer, against the measured 0.5), and the mean absolute error was 0.18 eV (20% of the mean size) in rev-vdW-DF2, 0.33 (37%) in r²SCAN+rVV10, 0.18 (21%) in optB88-vdW and 0.27 (30%) in RPBE. These are too few for a pass.", "A lower arrangement may exist. A fragment that is no step's reactant has seldom had such a start.", "Of 161 random states and tops on covered faces, a search twice as long from another seed found one lower by over 0.1 eV for 29 (18%), by 1.12 eV at most, and only a higher one for 25. It found one for 1 of the 2 that had none.", "In 14 random cases with no spin in the narrower cells, VASP's r²SCAN+rVV10 gave the saddles' heights over their two ends within 0.008 eV of this program's on average (1.0% of their mean size), and 0.04 eV at worst."], "search": "The learned potential PET-MAD relaxed 56 starts, and then 32 changes to the lowest. Some were set aside, as it broke up (1 start). Another learned potential relaxed the lowest again. DFT relaxed 6 of the proposed structures. The given state is from one that was taken from the path of a step.", "reaction": "CO2(g) → CO2*", "its_energy_eV": {"covered": {"rev-vdW-DF2": -0.36, "r²SCAN+rVV10": -0.57, "optB88-vdW": -0.32, "RPBE": 0.47, "range": "1.04 eV, 242% of their mean size (0.25 eV without RPBE)", "signs": "differ, but only by RPBE's"}, "clean": {"rev-vdW-DF2": -1.55, "r²SCAN+rVV10": -1.77, "optB88-vdW": -1.54, "RPBE": -0.58}}, "rise_from_the_clean_face_eV": {"rev-vdW-DF2": 1.19, "r²SCAN+rVV10": 1.2, "optB88-vdW": 1.22, "RPBE": 1.05, "range": "0.17 eV, 15% of their mean size (0.03 eV without RPBE)", "signs": "agree"}, "in_rev-vdW-DF2": {"bonded": "C to 3 Mo; O to 2 Mo", "bonded_on_the_clean_face": "O to 2 Mo (×2); C to 2 Mo", "bonds_to_the_slab_Å": {"C2–Mo(s)": [2.18, 2.45, 2.52], "O3–Mo(s)": [2.19, 2.26]}, "own_bonds_Å": {"O1–C2": 1.22, "C2–O3": 1.32}, "bader_charge_e": -0.92, "bader_charges_e": {"O1": -1.03, "C2": 1.16, "O3": -1.05}, "work_function_eV": {"the_layer_alone": 5.94, "with_it": 6.39}, "wavenumbers_cm-1": "75 122 172 250 295 336 672 999 1621", "to_the_nearest_spectators_Å": ["O3–O(l) 2.81", "O3–O(l) 2.84", "O1–O(l) 2.85"], "structure_Å": "O1 0.00 0.00 2.45; C2 -0.82 -0.24 1.58; O3 -2.02 -0.79 1.63; Mo(s) -1.47 -2.00 -0.11; Mo(s) -2.34 0.54 -0.17; Mo(s) 0.33 0.60 -0.07; O(l) -3.59 1.48 1.07; O(l) -1.83 -3.58 1.10; O(l) 0.97 2.24 0.99"}, "run_times": ["a search for a fragment's layers with the learned potential PET-MAD (89 atoms): 1,288 s on 16 vCPUs (AMD EPYC).", "anneals by molecular dynamics, and relaxations with a learned potential, and not DFT (76 atoms): 125 s on one shared H100.", "relaxations with a learned potential, and not DFT, 2 runs (76 to 79 atoms): 2 s each on one shared H100.", "rev-vdW-DF2 relaxation of a slab in our DFT code, 11 runs (76 to 79 atoms): 40 to 145 s each on 16 vCPUs (AMD EPYC).", "rev-vdW-DF2 single point on a slab in our DFT code, with a search for lower electronic states, 5 runs (76 to 79 atoms): 20 to 590 s each on 16 vCPUs (AMD EPYC).", "a search for a fragment's poses with the learned potential PET-MAD (67 atoms): 138 s on 16 vCPUs (AMD EPYC).", "a search for a fragment's poses among spectators with the learned potential PET-MAD (79 atoms): 173 s on 16 vCPUs (AMD EPYC).", "r²SCAN+rVV10 single point on a slab in our DFT code, with a search for lower electronic states, 2 runs (76 to 79 atoms): 150 to 270 s each on 16 vCPUs (AMD EPYC).", "optB88-vdW single point on a slab in our DFT code, with a search for lower electronic states, 2 runs (76 to 79 atoms): 68 to 85 s each on 16 vCPUs (AMD EPYC).", "RPBE single point on a slab in our DFT code, with a search for lower electronic states, 2 runs (76 to 79 atoms): 35 to 70 s each on 16 vCPUs (AMD EPYC).", "rev-vdW-DF2 force constants of an adsorbate by finite differences in our DFT code (79 atoms): 443 s on 16 vCPUs (AMD EPYC)."]}